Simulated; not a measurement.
{"formula": "Sm2MoO6", "space_group": "C2/c", "property": "electric field gradients and quadrupole couplings", "method": {"name": "r²SCAN", "program": "our DFT code", "known_error": "In our tests on 74 crystals, 83 quadrupole couplings of various elements lay typically 10% from the measured ones, and within 25% four times in five, though small ones can be far off."}, "notes": ["The gradients are for atoms at rest. Vzz is the tensor's principal value of largest size. A coupling is the size of eQVzz/h, for the isotope's tabulated quadrupole moment Q (Stone, IAEA, INDC(NDS)-0833, 2021). A site's number counts its element's sites in the structure's order.", "Any hyperfine field from the 4f moments of Sm is left out.", "The remaining notes are on the crystal's structure and ground state.", "Sm is calculated as trivalent, with its 4f electrons held in the core, so their moment and levels are left out. Its PAW file is pslibrary's, regenerated with an added f projector that was set by agreement with VASP.", "Sm's empty 4f level may really lie below the conduction band, and narrow the gap.", "The gap in r²SCAN is usually too narrow, unless a real 4f level lies inside it."], "caution": "Some of these results are doubtful; see the notes after them.", "values": {"sites": {"Sm1": {"Vzz_1e21_V_per_m2": null}, "Sm2": {"Vzz_1e21_V_per_m2": null}, "Sm3": {"Vzz_1e21_V_per_m2": null}, "Mo": {"Vzz_1e21_V_per_m2": 8.98, "asymmetry": 0.97, "isotope": "95Mo", "quadrupole_coupling_size_MHz": 4.78, "highest_NQR_line_MHz": 1.27}, "O1": {"Vzz_1e21_V_per_m2": 3.37, "asymmetry": 0.58, "Vzz_axis": "towards a neighbouring Mo", "isotope": "17O", "quadrupole_coupling_size_MHz": 2.09, "highest_NQR_line_MHz": 0.592}, "O2": {"Vzz_1e21_V_per_m2": 3.52, "asymmetry": 0.46, "Vzz_axis": "towards a neighbouring Mo", "isotope": "17O", "quadrupole_coupling_size_MHz": 2.18, "highest_NQR_line_MHz": 0.63}, "O3": {"Vzz_1e21_V_per_m2": -1.56, "asymmetry": 0.85, "Vzz_axis": "at 44° to its shortest bond (to Sm)", "isotope": "17O", "quadrupole_coupling_size_MHz": 0.968, "highest_NQR_line_MHz": 0.262}, "O4": {"Vzz_1e21_V_per_m2": 3.54, "asymmetry": 0.14, "Vzz_axis": "at 14° to its shortest bond (to Mo)", "isotope": "17O", "quadrupole_coupling_size_MHz": 2.19, "highest_NQR_line_MHz": 0.656}, "O5": {"Vzz_1e21_V_per_m2": 4.4, "asymmetry": 0.75, "Vzz_axis": "at 13° to its shortest bond (to Mo)", "isotope": "17O", "quadrupole_coupling_size_MHz": 2.72, "highest_NQR_line_MHz": 0.751}, "O6": {"Vzz_1e21_V_per_m2": -1.56, "asymmetry": 0.54, "Vzz_axis": "at 84° to its shortest bond (to Mo)", "isotope": "17O", "quadrupole_coupling_size_MHz": 0.963, "highest_NQR_line_MHz": 0.275}}}, "structure": {"cell": {"a": 16.617, "b": 11.277, "c": 5.465, "beta": 108.17}, "sites": [["Sm", "4e", 0, 0.1098, 0.25], ["Sm", "4e", 0, 0.6336, 0.25], ["Sm", "8f", 0.1703, 0.1167, 0.8813], ["Mo", "8f", 0.1537, 0.3577, 0.4392], ["O", "8f", 0.0742, 0.2379, 0.5849], ["O", "8f", 0.0808, 0.4659, 0.4824], ["O", "8f", 0.0923, 0.017, 0.0795], ["O", "8f", 0.1063, 0.2796, 0.1388], ["O", "8f", 0.2276, 0.2981, 0.7337], ["O", "8f", 0.2325, 0.4457, 0.3618]], "relaxed_in": "r²SCAN", "starting_structure": "a calculated one from the Materials Project"}, "ground_state": {"method": "r²SCAN", "program": "our DFT code", "energy_above_hull_meV_per_atom": 0, "magnetic_order_without_4f_moments": "none"}, "notes_on_the_results": {"notes": ["In 10²¹ V/m², Vzz comes out as −7.91 (asymmetry 0.29) at Sm1, +13.6 (asymmetry 0.53) at Sm2 and +15.8 (asymmetry 0.56) at Sm3. That isn't given as a value, since the 4f electrons are frozen as a round shell, which leaves out their own gradient.", "By Löwdin's projections, O2's p orbital along the axis of Vzz holds 1.53 electrons, and the two across it 1.65 each on average; O4's p orbital along the axis of Vzz holds 1.54 electrons, and the two across it 1.66 each on average; O5's p orbital along the axis of Vzz holds 1.53 electrons, and the two across it 1.67 each on average. These counts move charge from anions to cations, so they compare only between sites with like neighbours, and to about 0.03 electron. In our tests an imbalance of under 0.2 electron followed the gradient poorly.", "Where the asymmetry is near 1, Vzz's sign and axis say little."]}, "run_times": {"this_property": ["Our DFT code, r²SCAN single point with electric field gradients (36 atoms, 105 k-points): 22 s on 16 vCPUs (AMD EPYC).", "Our DFT code, r²SCAN single point (36 atoms, 105 k-points): 36 s on 16 vCPUs (AMD EPYC).", "Together these used 15 vCPU-minutes."]}}